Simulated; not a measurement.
{"defect": "a vacancy of O", "passivant": "H", "place": "0.9 Å into the amorphous HfO₂ from interface 1, amorphous HfO₂ under amorphous Al₂O₃", "stack": "amorphous HfO₂ on amorphous Al₂O₃", "series": ["the passivants of one O vacancy (at O66, a vacancy of O) in a stack of amorphous HfO₂ on amorphous Al₂O₃, by the passivant", "H at the O vacancy of amorphous HfO₂ in a stack of amorphous HfO₂ on amorphous Al₂O₃, by its depth at interface 1, amorphous HfO₂ under amorphous Al₂O₃"], "model": "The clean cell has 250 atoms and is 11.0 × 11.0 Å in the plane. It repeats 12 Å of amorphous HfO₂ and 11 Å of amorphous Al₂O₃, with no vacuum. The periodic stack has 12 Å of amorphous HfO₂ and 11 Å of amorphous Al₂O₃, with two abrupt interfaces and no hydrogen. Both glasses were melted and quenched together, with walls to keep their cations from mixing, on the learned potential NEP89, and then annealed on the learned potential PET-MAD, while a restraint kept the layers from polarising along the normal. This one was chosen from 8 that r²SCAN relaxed, by their energies, gaps, built-in fields and odd coordinations. r²SCAN aged it by keeping whichever of 210 local disturbances lowered it, and relaxed its atoms and its period at a fixed area. It is one model of many possible local structures.", "method": "Plane-wave PAW DFT in our DFT code, with waves that fade out about a cutoff of 510 eV and end at 561, the one k-point (¼, ¼, ¼) and 0.01 eV of Gaussian smearing. The meta-GGA r²SCAN and the screened hybrid HSE06 each relaxed all the atoms, at a fixed lattice. The learned potential PET-MAD, which knows no charge, relaxed 42 starts of the bare defect and 46 with the passivant, and proposed their forms. Rough neutral single points, and then the relaxed states' orbitals, suggested which charges could be stable with the Fermi level between about -0.3 and 5.6 eV on HSE06's scale below. No charge past ±4 was tried, nor past ±2 in a cell that differs from the clean one only by an O atom or an added H. r²SCAN relaxed the likeliest forms, and any that were built by rule, with the charge +2, +1, 0, −1 or −2 when bare and +3, +2, +1, 0, −1, −2 or −3 with the passivant. In each charge that the bare defect or the passivated one held, it also relaxed any new form among the lowest two that another learned potential found from those forms and 32 or more distortions. For the bare and the passivated defect that search had two rounds, whose starts and forms are counted together, repeats included. The second had more and other distortions, and handed up to twice as many forms to r²SCAN. HSE06 relaxed the lowest of them, and further starts. Each charge's lowest state was then solved again with a free spin and a search for lower electronic states. A charge counts only if it stays at the defect, and its periodic images are removed by this study's own solution of Komsa and Pasquarello's model for layered dielectrics. The single points are only of the charges that HSE06 holds. So small a cell can't show a shallow level. A layer's band edges are calculated apart, in the same functional on a k-mesh, and lined up by the potential at its inner atoms. They are the bulk material's, and lack a thin layer's confinement, though a monolayer's are those of the lone sheet. A crystal's have r²SCAN's shift from spin–orbit coupling, which nothing else has, and a glass's lie in the tails of its bands. No energy has vibrations or temperature.", "known_errors": "Against 10 measured activation energies of H₂'s reaction with dangling bonds and of the H's loss, with zero-point terms, HSE06 was 0.35 eV off on average (16% of their size). That missed our marks, but beat predicting no change between like cases. The others' mean misses were: HISS 0.36 eV (17%), r²SCAN 0.39 eV (18%). At the Si and Ge of a channel, its barriers counted from H₂ in the gas were on average 0.33 eV too low (21%), and its energies to free an H atom 0.48 eV too high (18%). Some of the measured barriers count from H₂ dissolved in the oxide, which could move that first error by 0.1 eV (6%) either way. Those are all in Si, SiGe, SiC or SiO₂, and no other material's, passivant's or step's energy was checked. r²SCAN's anharmonic X–H stretches were on average 2.6% from 12 measured ones, some of them on free surfaces. That failed our check, as it did no better between like cases than predicting no change. Against 10 measured levels of dangling bonds at Si and SiC under SiO₂, HSE06 was 0.58 eV off on average (28% of the gap). That failed our check, as it did no better between like cases than predicting no change. On Si its +1/0 levels were on average 0.31 eV too low (28%), and its 0/−1 levels 0.13 eV too high (12%). On SiC those of a C adatom over a second-layer C, which may not be the measured centre, were 2.01 eV too high (62%). Against 46 measured levels of main-group defects in bulk crystals, placed in the middle of such stacks' channels, HSE06 gave a value for 43, and was 0.13 eV off on average (7% of the gap). That missed our marks, but beat predicting no change between like cases. Against 24 measured levels of transition metals placed likewise, HSE06 was 0.18 eV off on average (13% of the gap). That passed our check. Against 9 measured levels in insulators, which are less surely assigned, HSE06 gave a value for 7, and was 0.54 eV off on average (8% of the insulator's calculated gap), mostly too low. That missed our marks, but beat predicting no change between like cases. Against 36 measured valence offsets at insulators, HSE06 was 0.73 eV off on average (36% of their size), mostly too low. That missed our marks, but beat predicting no change between like cases. HSE06's isotropic hyperfine couplings were a median of 22% from 9 measured ones. That missed our marks, but beat predicting no change between like cases. This stack's HSE06 barrier for electrons from amorphous HfO₂ into amorphous Al₂O₃, as a mean over its interfaces, is 0.35 eV (126%) under the difference of their measured barriers on Si, and has the opposite sign, so which side's band edge is the higher is probably wrong here. A 4×4 k-mesh moved r²SCAN's formation energies of seven defects by up to 0.03 eV (about 1%) in a stack on Si that is 12 Å wide, and a Si vacancy's by 0.18 eV (about 5%) in one of 11 Å. The search for forms had one round unless the method says two, and it can miss a lower one, above all in a glass. After one round, a harder search put some charge over 0.1 eV lower in r²SCAN in 18 of 70 random defects, by 0.55 eV on average (19% of those formation energies) and up to 1.3. After two, a third round did so in 8 of 50 others, by 0.47 eV on average (23% of those formation energies) and up to 1.0. A state with fewer than two unpaired electrons had our DFT code's light search for lower electronic states, and its standard one lowered none of 180 such states. In 139 defects, VASP's r²SCAN levels on the same structures differed by 0.02 eV on average (0.8% of the first layer's HSE06 gap). In 73 cases drawn at random, a wider search from another seed found a passivated form over 0.1 eV lower in r²SCAN for 21, by up to 3.44 eV (74% of its binding energy). In 69 cases, VASP's r²SCAN binding energy on the same structures differed by 0.03 eV on average (0.5%).", "notes": ["In HSE06's charge +3 the passivant has left the vacancy's neighbours, and bonds only to O82. The vacancy has itself moved or spread, so that charge's energies and levels include a rearrangement, which the bare defect's may lack. ", "In HSE06's charge +2 the passivant has left the vacancy's neighbours, and bonds only to O201. The vacancy has itself moved or spread, so that charge's energies and levels include a rearrangement, which the bare defect's may lack. ", "The lone interstitial: In HSE06's charge +1 it brings the new bond O77–H251. In HSE06's charge −1 it brings the new bonds Hf8–H251, Hf31–H251 and Hf40–H251.", "Where a charge has rebonded, that goes into its binding and reaction energies too.", "In HSE06 the conduction band of amorphous Al₂O₃ reaches into the gap of amorphous HfO₂, to 5.28 eV, so a level or a Fermi level over that lies in that band.", "Bare: In HSE06's charge +2 every held start rebonded, so that the defect left the site at which it was made, or spread into the glass. A level to a charge that stayed includes that rearrangement, which needn't be undone when the carrier returns.", "Bare: In r²SCAN charge +1 lies 0.29 eV lower, by its relaxation alone, once the defect has moved to a site nearby, which isn't counted here.", "Bare: No vacancy was annealed. An ionic glass can close up around an ionised one, so charge +2 may reach lower forms, which would raise its levels. In two bulk cells of amorphous IGZO, anneals gained 0.5 to 0.9 eV, though much of that may have been the glass's own ageing.", "With the passivant: In HSE06 these atoms have left their sites in the clean stack, by up to 1.6 Å: in charge +3 and +2, O44, Al158 and O245; in charge +1, Al158 and O245. The energies and levels of such a charge include that rearrangement.", "With the passivant: In HSE06's charge +3, +2 and +1 the stack has rebonded well beyond the defect, and an atom over 5 Å away has moved by over 1 Å. Its energy and levels include that rearrangement.", "With the passivant: A level within about 1 eV of an edge of amorphous HfO₂ may be that of a carrier which the glass traps by itself, beside the defect.", "With the passivant: In charge −1 it lies 2.2 Å into the amorphous HfO₂ from interface 1, amorphous HfO₂ under amorphous Al₂O₃."], "conventions": "Edges, levels and orbitals count from each functional's own valence edge of amorphous HfO₂, where that layer comes nearest to the bare defect, though a lone interstitial inside that layer counts from the edge at its own place. A built-in field makes that edge vary with depth, which moves any energy that changes the charge. A binding energy is what it takes to remove the passivant, and a reaction energy is negative where passivation gives energy off. An energy at an edge or at mid-gap has the Fermi level there in amorphous HfO₂, and each defect in its lowest held charge. Atoms keep their numbers in the clean stack, added ones follow those, and z runs across the layers. Each near atom is at its periodic image nearest the defect, so a bond may cross the cell's edge. An IAO charge is an atom's charge in our DFT code's intrinsic atomic orbitals.", "band_edges_eV": {"HSE06": {"amorphous HfO₂": {"valence": 0.0, "conduction": 5.55}, "amorphous Al₂O₃": {"valence": -0.16, "conduction": 5.28}}, "HISS": {"amorphous HfO₂": {"valence": 0.0, "conduction": 6.36}, "amorphous Al₂O₃": {"valence": -0.23, "conduction": 6.28}}, "TASK": {"amorphous HfO₂": {"valence": 0.0, "conduction": 5.32}, "amorphous Al₂O₃": {"valence": -0.1, "conduction": 6.01}}, "r²SCAN": {"amorphous HfO₂": {"valence": 0.0, "conduction": 4.44}, "amorphous Al₂O₃": {"valence": -0.1, "conduction": 4.27}}}, "binding_energy_eV": {"against a free H atom": {"with both in charge +2": {"HISS": 0.29, "r²SCAN": 0.4}, "with both in charge +1": {"HSE06": 3.89, "HISS": 4.07, "r²SCAN": 3.98}, "with both in charge 0": {"HSE06": 2.17, "HISS": 2.27, "r²SCAN": 2.39}, "at the valence edge": {"HSE06": 5.32, "HISS": 5.89, "r²SCAN": 4.58}, "at the conduction edge": {"HSE06": 3.61, "HISS": 3.79, "r²SCAN": 3.4}}, "against interstitial H, as found at one place 5.8 Å into the amorphous HfO₂": {"at the conduction edge, where HSE06 gives that the charge −1": {"HSE06": 0.65, "r²SCAN": 0.66}}}, "effect on the gap of amorphous HfO₂": {"bare, it has a deep level in the gap, with a charge that has rebonded; with the passivant, it has a deep level in the gap, but in charge +3 the passivant has left the vacancy": ["HSE06", "HISS", "TASK", "r²SCAN"]}, "lowest_held_charges_as_the_Fermi_level_rises_through_that_gap": {"bare": {"HSE06": ["+2", "0"], "HISS": ["+2", "0"], "TASK": ["+2", "0"], "r²SCAN": ["+2", "0"]}, "passivated": {"HSE06": ["+3", "+1", "−1"], "HISS": ["+3", "+1", "−1"], "TASK": ["+3", "+1", "−1"], "r²SCAN": ["+3", "+1", "−1"]}}, "charge_transition_levels_eV": {"bare": {"+2/+1, which are never the lowest together in HSE06": {"HSE06": 4.93, "HISS": 5.64, "TASK": 4.73, "r²SCAN": 4.09}, "+2/0": {"HSE06": 4.04, "HISS": 4.72, "TASK": 3.74, "r²SCAN": 3.28}, "+1/0, which are never the lowest together in HSE06": {"HSE06": 3.15, "HISS": 3.8, "TASK": 2.75, "r²SCAN": 2.46}}, "passivated": {"+3/+2, which are never the lowest together in HSE06": {"HSE06": 4.97, "HISS": 5.6, "TASK": 4.88, "r²SCAN": 4.18}, "+3/+1": {"HSE06": 3.18, "HISS": 3.73, "TASK": 2.64, "r²SCAN": 2.35}, "+2/+1, which are never the lowest together in HSE06": {"HSE06": 1.4, "HISS": 1.86, "TASK": 0.4, "r²SCAN": 0.52}, "+1/0, which are never the lowest together in HSE06": {"HSE06": 4.87, "HISS": 5.61, "TASK": 4.48, "r²SCAN": 4.05}, "+1/−1": {"HSE06": 4.49, "HISS": 5.22, "TASK": 4.1, "r²SCAN": 3.74}, "0/−1, which are never the lowest together in HSE06": {"HSE06": 4.11, "HISS": 4.83, "TASK": 3.72, "r²SCAN": 3.43}}}, "agreement_of_the_functionals": {"spread_of_the_binding_energy_at_mid-gap": "0.35 eV, or 14% of HSE06's binding energy", "all_give_the_reaction_with_the_elements_one_sign": true}, "bare_at_mid-gap_in_HSE06": [{"charge": "+2", "net_spin_moment_mu_B": 0, "atoms": [{"atom": "Al158", "bonds_angstrom": {"O232": 1.779, "O201": 1.851, "O245": 1.902, "O73": 2.013, "O243": 2.117}, "iao_charge": 1.34, "iao_charge_in_the_clean_stack": 1.29}, {"atom": "Hf29", "bonds_angstrom": {"O85": 1.985, "O238": 1.993, "O237": 2.028, "O106": 2.029, "O118": 2.111}, "iao_charge": 1.61, "iao_charge_in_the_clean_stack": 1.6}, {"atom": "Hf13", "bonds_angstrom": {"O83": 1.995, "O118": 2.026, "O88": 2.053, "O216": 2.095, "O74": 2.115, "O44": 2.25}, "iao_charge": 1.54, "iao_charge_in_the_clean_stack": 1.6}, {"atom": "Hf2", "bonds_angstrom": {"O48": 2.005, "O226": 2.012, "O247": 2.033, "O210": 2.062, "O221": 2.072}, "iao_charge": 1.62, "iao_charge_in_the_clean_stack": 1.58}, {"atom": "O50", "bonds_angstrom": {"Hf15": 2.048, "Hf17": 2.13, "Hf40": 2.218}, "bond_angles_degrees": [96.8, 120.1, 143.0], "iao_charge": -0.78, "iao_charge_in_the_clean_stack": -0.83}, {"atom": "Hf8", "bonds_angstrom": {"O213": 2.023, "O41": 2.046, "O77": 2.068, "O226": 2.114, "O103": 2.214, "O90": 2.236}, "iao_charge": 1.6, "iao_charge_in_the_clean_stack": 1.58}, {"atom": "O82", "bonds_angstrom": {"Al131": 1.705, "Hf22": 2.006}, "bond_angles_degrees": [120.6], "iao_charge": -0.87, "iao_charge_in_the_clean_stack": -0.86}, {"atom": "Hf27", "bonds_angstrom": {"O53": 2.023, "O215": 2.036, "O103": 2.037, "O110": 2.13, "O117": 2.184, "O93": 2.334}, "iao_charge": 1.57, "iao_charge_in_the_clean_stack": 1.6}], "distances_across_the_defect_angstrom": {"Hf29–Hf13": 3.56, "Al158–Hf29": 4.48, "Al158–Hf13": 4.96}, "new_bonds_angstrom": {"Hf8–O90": 2.24, "Hf22–O83": 2.25, "O73–Al158": 2.01, "O115–Al126": 2.14, "Al124–O245": 1.92, "Al133–O232": 1.87, "Al158–O243": 2.12}, "broken_bonds_angstrom": {"Hf2–O50": 2.86, "Hf8–O82": 3.04, "Hf27–O44": 4.39, "Hf27–O192": 2.91, "Hf39–O83": 3.23, "O110–Al156": 3.43, "Al124–O232": 2.9, "Al130–O243": 3.1, "Al148–O208": 3.67, "Al159–O245": 2.86}, "largest_move_of_a_host_atom_angstrom": {"within 5 Å": 1.58, "beyond": 0.67}, "localised_orbitals": [{"eV": 5.34, "spin": "both", "filling": 0.0, "share_on_the_near_atoms": 0.4, "largest_shares": {"Hf29": 0.18, "O106": 0.04, "O44": 0.04, "O85": 0.03}}], "included_correction_for_periodic_images_eV": 0.16}], "passivated_in_HSE06": [{"charge": "+3", "net_spin_moment_mu_B": 0, "atoms": [{"atom": "H251", "bonds_angstrom": {"O82": 0.977}}, {"atom": "Hf8", "bonds_angstrom": {"O213": 2.002, "O77": 2.043, "O41": 2.081, "O226": 2.101, "O90": 2.195, "O103": 2.304}, "iao_charge": 1.58, "iao_charge_in_the_clean_stack": 1.58}, {"atom": "O82", "bonds_angstrom": {"H251": 0.977, "Al131": 1.747, "Hf22": 2.203}, "bond_angles_degrees": [106.7, 118.6, 133.1], "iao_charge": -0.8, "iao_charge_in_the_clean_stack": -0.86}, {"atom": "Hf27", "bonds_angstrom": {"O53": 2.023, "O215": 2.026, "O103": 2.071, "O110": 2.127, "O117": 2.166, "O93": 2.33}, "iao_charge": 1.58, "iao_charge_in_the_clean_stack": 1.6}, {"atom": "O44", "bonds_angstrom": {"Al156": 1.804, "Hf15": 2.06, "Hf13": 2.244}, "bond_angles_degrees": [89.0, 105.1, 143.1], "iao_charge": -0.84, "iao_charge_in_the_clean_stack": -0.81}, {"atom": "O192", "bonds_angstrom": {"Hf39": 1.986, "Hf19": 2.187, "Hf23": 2.277}, "bond_angles_degrees": [107.4, 122.0, 126.5], "iao_charge": -0.79, "iao_charge_in_the_clean_stack": -0.8}, {"atom": "Hf39", "bonds_angstrom": {"O192": 1.986, "O197": 2.005, "O74": 2.072, "O110": 2.133, "O94": 2.162, "O178": 2.274}, "iao_charge": 1.6, "iao_charge_in_the_clean_stack": 1.58}, {"atom": "O83", "bonds_angstrom": {"Hf13": 1.994, "Hf22": 2.141, "Hf19": 2.28}, "bond_angles_degrees": [99.8, 127.4, 130.9], "iao_charge": -0.77, "iao_charge_in_the_clean_stack": -0.77}], "new_bonds_angstrom": {"Hf8–O90": 2.19, "Hf22–O83": 2.14, "O73–Al158": 2.0, "O82–H251": 0.98, "O115–Al126": 2.14, "Al124–O245": 1.91, "Al133–O232": 1.87, "Al158–O243": 2.1}, "broken_bonds_angstrom": {"Hf8–O82": 3.31, "Hf27–O44": 4.44, "Hf27–O192": 3.02, "Hf39–O83": 3.26, "O110–Al156": 3.46, "Al124–O232": 2.93, "Al130–O243": 3.11, "Al148–O208": 3.76, "Al159–O245": 2.92}, "largest_move_of_a_host_atom_angstrom": {"within 5 Å": 1.54, "beyond": 1.61}, "included_correction_for_periodic_images_eV": 0.43, "near_atoms_angstrom": {"O44": [0.92, -0.82], "Hf29": [-0.84, 1.51, -1.46], "Hf13": [-0.96, -1.94, -0.76], "Al156": [0.95, -1.62, 1.34], "O118": [-1.83, -0.37, -1.68], "O245": [0.04, -0.62, 2.47], "O88": [-2.0, -1.34, 0.92], "O238": [-1.87, 1.92, 0.21], "O201": [1.87, 1.39, 1.65], "O85": [0.76, 2.66, -1.23], "Hf15": [2.91, -0.64, -0.81], "Al158": [0.42, 1.22, 2.8], "O74": [0.14, -3.07, 0.65], "O232": [-1.34, 1.44, 2.69], "O50": [2.86, 1.3, -1.39], "O237": [-0.69, 1.02, -3.4], "Al131": [-3.73, -1.13, 1.16], "O83": [-2.06, -3.51, -1.29], "O197": [0.95, 4.11, 0.9], "O103": [3.94, -2.37, -1.28], "Hf23": [1.34, 4.04, -2.82], "Hf39": [0.34, -5.09, 0.24], "O82": [-4.74, -2.06, 0.07], "O110": [2.41, -4.57, 0.3], "Hf19": [-0.91, -4.17, -3.15], "O226": [4.97, -0.03, -1.86], "O215": [2.42, -3.59, -3.27], "O93": [2.88, 4.39, -1.52], "O192": [0.43, -5.18, -1.74], "O213": [-4.03, -1.02, -3.81], "O94": [-1.74, 5.38, 0.48], "Hf27": [3.32, -4.32, -1.61], "H251": [5.32, -2.01, -0.17], "Hf22": [-4.02, -4.03, -0.6], "O178": [-0.2, -5.29, 2.44], "O41": [-4.57, -3.31, -2.4], "Hf8": [5.25, -1.73, -3.06], "O90": [4.59, -0.31, -4.6], "O117": [4.92, -4.72, -0.2], "O77": [4.9, -3.22, -4.41], "O53": [4.7, -5.28, -2.73]}}, {"charge": "+2", "net_spin_moment_mu_B": 1, "atoms": [{"atom": "H251", "bonds_angstrom": {"O201": 0.978}, "iao_charge": 0.37}, {"atom": "Hf29", "bonds_angstrom": {"O238": 2.048, "O85": 2.058, "O118": 2.062, "O237": 2.077, "O106": 2.163}, "iao_charge": 1.23, "iao_charge_in_the_clean_stack": 1.6}, {"atom": "Hf22", "bonds_angstrom": {"O41": 2.028, "O64": 2.033, "O83": 2.034, "O82": 2.035, "O244": 2.102, "O94": 2.506}, "iao_charge": 1.62, "iao_charge_in_the_clean_stack": 1.63}, {"atom": "O117", "bonds_angstrom": {"Al148": 1.725, "Hf27": 2.143, "Hf12": 2.155}, "bond_angles_degrees": [95.3, 99.9, 127.3], "iao_charge": -0.85, "iao_charge_in_the_clean_stack": -0.79}, {"atom": "Hf27", "bonds_angstrom": {"O215": 2.034, "O53": 2.072, "O103": 2.08, "O117": 2.143, "O110": 2.206, "O93": 2.275, "O192": 2.434}, "iao_charge": 1.58, "iao_charge_in_the_clean_stack": 1.6}, {"atom": "O44", "bonds_angstrom": {"Al156": 1.795, "Hf15": 2.074, "Hf13": 2.172}, "bond_angles_degrees": [92.0, 111.9, 137.0], "iao_charge": -0.83, "iao_charge_in_the_clean_stack": -0.81}, {"atom": "Hf36", "bonds_angstrom": {"O89": 2.081, "O237": 2.091, "O47": 2.125, "O51": 2.129, "O75": 2.242, "O175": 2.251}, "iao_charge": 1.62, "iao_charge_in_the_clean_stack": 1.61}, {"atom": "O52", "bonds_angstrom": {"Hf9": 1.898, "Hf5": 1.94}, "bond_angles_degrees": [136.6], "iao_charge": -0.7, "iao_charge_in_the_clean_stack": -0.74}], "new_bonds_angstrom": {"Hf8–O90": 2.37, "Hf12–O117": 2.16, "Hf22–O83": 2.03, "Hf22–O94": 2.51, "Hf33–O53": 2.59, "O73–Al158": 1.97, "O115–Al126": 2.21, "Al124–O245": 1.93, "Al133–O232": 1.87, "Al158–O243": 2.0, "O201–H251": 0.98}, "broken_bonds_angstrom": {"Hf22–O117": 3.09, "Hf27–O44": 4.33, "Hf36–O52": 3.02, "Hf39–O83": 2.94, "O110–Al156": 3.3, "Al123–O201": 2.81, "Al124–O232": 2.77, "Al130–O243": 3.16, "Al148–O208": 3.9, "Al159–O245": 2.9}, "largest_move_of_a_host_atom_angstrom": {"within 5 Å": 1.6, "beyond": 1.09}, "hirshfeld_spins": {"Hf29": 0.54, "Hf9": 0.12}, "hyperfine_couplings_MHz": [{"atom": "Hf29", "isotope": "Hf-177", "isotropic": 495.1, "principal_values": [488.7, 494.5, 502.2]}, {"atom": "Hf9", "isotope": "Hf-177", "isotropic": 39.2, "principal_values": [32.7, 35.0, 49.9]}, {"atom": "O106", "isotope": "O-17", "isotropic": -24.8, "principal_values": [-38.4, -18.3, -17.6]}, {"atom": "O237", "isotope": "O-17", "isotropic": -10.9, "principal_values": [-14.6, -9.4, -8.7]}], "localised_orbitals": [{"eV": 3.22, "spin": "up", "filling": 1.0, "share_on_the_near_atoms": 0.58, "largest_shares": {"O106": 0.09, "Hf9": 0.08}}], "included_correction_for_periodic_images_eV": 0.26}, {"charge": "+1", "net_spin_moment_mu_B": 0, "atoms": [{"atom": "H251", "bonds_angstrom": {"Hf29": 1.89, "Hf13": 2.069}, "bond_angles_degrees": [109.8]}, {"atom": "Hf22", "bonds_angstrom": {"O83": 2.002, "O64": 2.006, "O41": 2.018, "O244": 2.071, "O82": 2.1, "O94": 2.394}, "iao_charge": 1.59, "iao_charge_in_the_clean_stack": 1.63}, {"atom": "O117", "bonds_angstrom": {"Al148": 1.721, "Hf12": 2.101, "Hf27": 2.14}, "bond_angles_degrees": [94.9, 101.1, 130.4], "iao_charge": -0.84, "iao_charge_in_the_clean_stack": -0.79}, {"atom": "Hf27", "bonds_angstrom": {"O215": 2.031, "O53": 2.052, "O103": 2.084, "O117": 2.14, "O110": 2.199, "O93": 2.277, "O192": 2.483}, "iao_charge": 1.57, "iao_charge_in_the_clean_stack": 1.6}, {"atom": "O44", "bonds_angstrom": {"Al156": 1.755, "Hf15": 1.967, "Hf13": 2.113}, "bond_angles_degrees": [94.1, 118.9, 147.0], "iao_charge": -0.78, "iao_charge_in_the_clean_stack": -0.81}, {"atom": "Hf39", "bonds_angstrom": {"O197": 2.021, "O74": 2.021, "O192": 2.024, "O110": 2.098, "O94": 2.167, "O178": 2.292}, "iao_charge": 1.58, "iao_charge_in_the_clean_stack": 1.58}, {"atom": "O83", "bonds_angstrom": {"Hf22": 2.002, "Hf13": 2.138, "Hf19": 2.144}, "bond_angles_degrees": [107.0, 120.8, 129.9], "iao_charge": -0.76, "iao_charge_in_the_clean_stack": -0.77}, {"atom": "O110", "bonds_angstrom": {"Al148": 1.794, "Hf39": 2.098, "Hf27": 2.199}, "bond_angles_degrees": [96.6, 105.1, 134.2], "iao_charge": -0.83, "iao_charge_in_the_clean_stack": -0.84}], "new_bonds_angstrom": {"Hf12–O117": 2.1, "Hf13–H251": 2.07, "Hf22–O83": 2.0, "Hf22–O94": 2.39, "Hf29–H251": 1.89, "O73–Al158": 1.93, "Al124–O245": 1.91, "Al133–O232": 1.9}, "broken_bonds_angstrom": {"Hf22–O117": 3.24, "Hf27–O44": 3.74, "Hf39–O83": 2.96, "O110–Al156": 2.88, "Al124–O232": 2.6, "Al148–O208": 3.4, "Al159–O245": 2.94}, "largest_move_of_a_host_atom_angstrom": {"within 5 Å": 1.44, "beyond": 1.1}, "localised_orbitals": [{"eV": -0.17, "spin": "both", "filling": 1.0, "share_on_the_near_atoms": 0.61, "largest_shares": {"H251": 0.27, "O44": 0.08, "O118": 0.08, "O215": 0.05}}], "included_correction_for_periodic_images_eV": 0.03}, {"charge": "0", "net_spin_moment_mu_B": 1, "atoms": [{"atom": "H251", "bonds_angstrom": {"Al158": 1.725, "Hf29": 2.014, "Hf13": 2.26}, "bond_angles_degrees": [108.0, 122.7, 124.7], "iao_charge": -0.27}, {"atom": "Hf29", "bonds_angstrom": {"O238": 1.997, "H251": 2.014, "O85": 2.056, "O237": 2.099, "O106": 2.233, "O118": 2.246}, "iao_charge": 1.35, "iao_charge_in_the_clean_stack": 1.6}, {"atom": "Hf2", "bonds_angstrom": {"O48": 1.991, "O226": 2.012, "O247": 2.025, "O210": 2.041, "O221": 2.1}, "iao_charge": 1.59, "iao_charge_in_the_clean_stack": 1.58}, {"atom": "O50", "bonds_angstrom": {"Hf15": 2.045, "Hf17": 2.151, "Hf40": 2.303}, "bond_angles_degrees": [93.1, 125.2, 139.5], "iao_charge": -0.81, "iao_charge_in_the_clean_stack": -0.83}, {"atom": "Hf17", "bonds_angstrom": {"O85": 2.087, "O197": 2.109, "O201": 2.138, "O50": 2.151, "O210": 2.16, "O93": 2.323}, "iao_charge": 1.54, "iao_charge_in_the_clean_stack": 1.66}, {"atom": "O81", "bonds_angstrom": {"Al172": 1.818, "Al148": 1.859, "Al127": 1.866}, "bond_angles_degrees": [99.4, 111.1, 126.5], "iao_charge": -0.91, "iao_charge_in_the_clean_stack": -0.88}, {"atom": "Hf27", "bonds_angstrom": {"O215": 2.033, "O53": 2.068, "O103": 2.094, "O110": 2.174, "O117": 2.224, "O93": 2.278, "O192": 2.377}, "iao_charge": 1.58, "iao_charge_in_the_clean_stack": 1.6}, {"atom": "O44", "bonds_angstrom": {"Al156": 1.791, "Hf15": 1.995, "Hf13": 2.155}, "bond_angles_degrees": [97.1, 111.9, 144.5], "iao_charge": -0.8, "iao_charge_in_the_clean_stack": -0.81}], "new_bonds_angstrom": {"Hf13–H251": 2.26, "Hf29–H251": 2.01, "Al158–H251": 1.72}, "broken_bonds_angstrom": {"Hf2–O50": 3.13, "Hf17–O81": 2.94, "Hf27–O44": 3.19}, "largest_move_of_a_host_atom_angstrom": {"within 5 Å": 0.53, "beyond": 0.34}, "hirshfeld_spins": {"Hf29": 0.37, "Hf17": 0.21, "Al158": 0.07}, "hyperfine_couplings_MHz": [{"atom": "Hf29", "isotope": "Hf-177", "isotropic": 37.1, "principal_values": [24.9, 39.3, 47.1]}, {"atom": "Hf17", "isotope": "Hf-177", "isotropic": 33.0, "principal_values": [25.5, 31.4, 42.3]}, {"atom": "O201", "isotope": "O-17", "isotropic": -25.1, "principal_values": [-38.8, -18.4, -18.1]}, {"atom": "H251", "isotope": "H-1", "isotropic": 11.9, "principal_values": [0.5, 9.9, 25.4]}], "localised_orbitals": [{"eV": 3.57, "spin": "up", "filling": 1.0, "share_on_the_near_atoms": 0.73, "largest_shares": {"Hf29": 0.27, "Hf17": 0.16, "H251": 0.14, "O85": 0.08}}, {"eV": 5.25, "spin": "down", "filling": 0.0, "share_on_the_near_atoms": 0.59, "largest_shares": {"Hf29": 0.19, "Hf17": 0.14, "H251": 0.11, "O85": 0.05}}], "included_correction_for_periodic_images_eV": 0.0}, {"charge": "−1", "net_spin_moment_mu_B": 0, "atoms": [{"atom": "H251", "bonds_angstrom": {"Hf29": 1.932, "Hf13": 2.096}, "bond_angles_degrees": [101.5], "iao_charge": -0.25}], "new_bonds_angstrom": {"Hf13–H251": 2.1, "Hf29–H251": 1.93}, "largest_move_of_a_host_atom_angstrom": {"within 5 Å": 0.25, "beyond": 0.12}, "localised_orbitals": [{"eV": 0.2, "spin": "both", "filling": 1.0, "share_on_the_near_atoms": 0.7, "largest_shares": {"O50": 0.26, "H251": 0.2, "O118": 0.05, "O210": 0.05}}, {"eV": 2.93, "spin": "both", "filling": 1.0, "share_on_the_near_atoms": 0.82, "largest_shares": {"Al158": 0.31, "Hf29": 0.14, "H251": 0.13, "Hf13": 0.09}}], "included_correction_for_periodic_images_eV": 0.05}], "hydrogen's_vibrations_in_r²SCAN": {"charge": "+3", "stretches_with_only_that_bond's_atoms_moving_per_cm": [{"bond": "O82–H251", "length_angstrom": 0.983, "with_H": {"harmonic": 3335, "anharmonic_fundamental": 3024}, "with_D": {"harmonic": 2428, "anharmonic_fundamental": 2265}}], "harmonic_modes_of_its_H_with_all_other_atoms_held_per_cm": [714, 916, 3244], "their_zero_point_energy_eV": {"H": 0.302, "D": 0.214}}, "higher_forms_with_the_passivant": {"charge +3": {"r²SCAN": [{"eV_higher": 0.25, "net_spin_moment_mu_B": 0, "new_bonds_angstrom": {"Hf8–O90": 2.23, "Hf9–O249": 2.27, "Hf12–O117": 2.19, "Hf22–O83": 2.02, "Hf22–O94": 2.75, "O73–Al158": 2.02, "O82–H251": 0.98, "O115–Al126": 2.23, "Al124–O245": 1.9, "Al131–O244": 2.03, "Al133–O232": 1.87, "Al158–O243": 2.1}, "broken_bonds_angstrom": {"Hf2–O50": 3.02, "Hf8–O82": 2.84, "Hf27–O44": 4.36, "Hf27–O192": 2.9, "Hf39–O83": 3.22, "O110–Al156": 3.36, "Al124–O232": 2.87, "Al130–O243": 3.12, "Al132–O244": 2.81, "Al148–O208": 3.7, "Al159–O245": 2.89}}, {"eV_higher": 0.44, "net_spin_moment_mu_B": 0, "new_bonds_angstrom": {"Hf8–O90": 2.24, "Hf9–O249": 2.34, "Hf22–O83": 2.26, "O73–Al158": 2.01, "O115–Al126": 2.19, "O118–H251": 0.97, "Al124–O245": 1.91, "Al133–O232": 1.89, "Al158–O243": 2.13}, "broken_bonds_angstrom": {"Hf2–O50": 2.94, "Hf8–O82": 3.03, "Hf27–O44": 4.31, "Hf27–O192": 2.97, "Hf39–O83": 3.23, "O110–Al156": 3.38, "Al124–O232": 2.89, "Al130–O243": 3.11, "Al148–O208": 3.51, "Al159–O245": 2.87}}, {"eV_higher": 0.67, "net_spin_moment_mu_B": 0, "new_bonds_angstrom": {"Hf8–O90": 2.25, "Hf12–O117": 2.77, "Hf22–O83": 2.23, "O73–Al158": 2.03, "O115–Al126": 2.17, "Al124–O245": 1.99, "Al133–O232": 1.89, "Al158–O243": 2.05, "O208–H251": 1.0}, "broken_bonds_angstrom": {"Hf8–O82": 3.08, "Hf27–O44": 4.41, "Hf39–O83": 3.24, "O110–Al156": 3.4, "Al124–O232": 2.9, "Al130–O243": 3.12, "Al148–O208": 3.57, "Al159–O245": 2.79}}, {"eV_higher": 0.73, "net_spin_moment_mu_B": 0, "new_bonds_angstrom": {"Hf8–O90": 2.24, "Hf12–O117": 2.82, "Hf22–O83": 2.25, "Hf36–O184": 2.53, "O73–Al158": 1.96, "O115–Al126": 2.17, "Al124–O245": 1.93, "Al133–O232": 1.88, "Al158–O243": 2.02, "O201–H251": 0.98}, "broken_bonds_angstrom": {"Hf8–O82": 2.96, "Hf27–O44": 4.46, "Hf36–O52": 2.83, "Hf39–O83": 3.17, "O110–Al156": 3.4, "Al123–O201": 2.7, "Al124–O232": 2.84, "Al130–O243": 3.2, "Al148–O208": 3.64, "Al159–O245": 2.86}}, {"eV_higher": 1.19, "net_spin_moment_mu_B": 0, "new_bonds_angstrom": {"Hf8–O90": 2.23, "Hf12–O117": 2.79, "Hf22–O83": 2.26, "Hf36–O184": 2.57, "O44–H251": 1.04, "O73–Al158": 2.01, "O115–Al126": 2.16, "Al124–O245": 1.93, "Al133–O232": 1.88, "Al158–O243": 2.05}, "broken_bonds_angstrom": {"Hf8–O82": 3.02, "Hf27–O44": 4.68, "Hf39–O83": 3.24, "O110–Al156": 3.41, "Al124–O232": 2.88, "Al130–O243": 3.16, "Al148–O208": 3.64, "Al159–O245": 2.88}}]}, "charge +2": {"HSE06": [{"eV_higher": 0.13, "net_spin_moment_mu_B": 1, "new_bonds_angstrom": {"Hf8–O90": 2.23, "Hf22–O83": 2.27, "Hf29–H251": 2.4, "O44–H251": 1.07, "O73–Al158": 2.02, "O115–Al126": 2.14, "Al124–O245": 1.92, "Al133–O232": 1.87, "Al158–O243": 2.13}, "broken_bonds_angstrom": {"Hf2–O50": 3.01, "Hf8–O82": 3.15, "Hf27–O44": 4.33, "Hf27–O192": 2.88, "Hf39–O83": 3.29, "O110–Al156": 3.35, "Al124–O232": 2.88, "Al130–O243": 3.1, "Al148–O208": 3.5, "Al159–O245": 2.87}}], "r²SCAN": [{"eV_higher": 0.04, "net_spin_moment_mu_B": 1, "new_bonds_angstrom": {"Hf8–O90": 2.24, "Hf22–O83": 2.27, "Hf29–H251": 2.33, "O44–H251": 1.11, "O73–Al158": 2.03, "O115–Al126": 2.14, "Al124–O245": 1.93, "Al133–O232": 1.88, "Al158–O243": 2.13}, "broken_bonds_angstrom": {"Hf2–O50": 3.0, "Hf8–O82": 3.13, "Hf27–O44": 4.32, "Hf27–O192": 2.84, "Hf39–O83": 3.28, "O110–Al156": 3.34, "Al124–O232": 2.89, "Al130–O243": 3.1, "Al148–O208": 3.51, "Al159–O245": 2.88}}, {"eV_higher": 0.47, "net_spin_moment_mu_B": 1, "new_bonds_angstrom": {"Hf8–O90": 2.33, "Hf29–H251": 2.04, "Al158–H251": 1.72}, "broken_bonds_angstrom": {"Hf2–O50": 2.96, "Hf27–O44": 3.2}}]}, "charge +1": {"HSE06": [{"eV_higher": 0.08, "net_spin_moment_mu_B": 0, "new_bonds_angstrom": {"Hf29–H251": 2.05, "Al158–H251": 1.71}, "broken_bonds_angstrom": {"Hf27–O44": 3.25}}], "r²SCAN": [{"eV_higher": 0.08, "net_spin_moment_mu_B": 0, "new_bonds_angstrom": {"Hf29–H251": 2.04, "Al158–H251": 1.71}, "broken_bonds_angstrom": {"Hf27–O44": 3.24}}, {"eV_higher": 0.26, "net_spin_moment_mu_B": 0, "new_bonds_angstrom": {"Hf12–O117": 2.11, "Hf17–H251": 2.2, "Hf22–O83": 2.01, "Hf22–O94": 2.45, "Hf29–H251": 1.94, "Hf33–O53": 2.6, "O73–Al158": 1.94, "Al124–O245": 1.9, "Al133–O232": 1.9}, "broken_bonds_angstrom": {"Hf2–O50": 2.87, "Hf17–O81": 2.91, "Hf22–O117": 3.15, "Hf27–O44": 3.99, "Hf39–O83": 3.04, "O110–Al156": 3.02, "Al124–O232": 2.69, "Al148–O208": 3.49, "Al159–O245": 2.94}}, {"eV_higher": 1.76, "net_spin_moment_mu_B": 0, "new_bonds_angstrom": {"O201–H251": 1.05}, "broken_bonds_angstrom": {"Al130–O243": 3.09}}, {"eV_higher": 2.04, "net_spin_moment_mu_B": 0, "new_bonds_angstrom": {"O118–H251": 0.97}}, {"eV_higher": 2.26, "net_spin_moment_mu_B": 0, "new_bonds_angstrom": {"O245–H251": 0.99}, "broken_bonds_angstrom": {"Hf27–O44": 3.15, "Al159–O245": 2.58}}, {"eV_higher": 2.75, "net_spin_moment_mu_B": 0, "new_bonds_angstrom": {"Hf12–O117": 2.14, "Hf19–O106": 2.31, "Hf21–O250": 2.61, "Hf22–O83": 2.06, "Hf22–O94": 2.25, "Hf33–O53": 2.5, "Hf36–O184": 2.52, "O73–Al158": 1.97, "Al123–O208": 2.2, "Al124–O245": 1.94, "Al133–O232": 1.88, "Al158–O243": 2.01, "Al162–O191": 2.1, "O201–H251": 0.98}, "broken_bonds_angstrom": {"Hf22–O117": 3.26, "Hf27–O44": 4.29, "Hf29–O106": 3.6, "O110–Al156": 3.2, "Al123–O201": 2.77, "Al124–O232": 2.74, "Al130–O243": 3.16, "Al148–O208": 3.84, "Al159–O245": 2.9}}, {"eV_higher": 2.79, "net_spin_moment_mu_B": 0, "new_bonds_angstrom": {"O44–H251": 0.98}, "broken_bonds_angstrom": {"Hf27–O44": 3.08}}]}, "charge 0": {"HSE06": [{"eV_higher": 0.12, "net_spin_moment_mu_B": 1, "new_bonds_angstrom": {"Hf13–H251": 2.29, "Hf29–H251": 2.07, "Al158–H251": 1.67}, "broken_bonds_angstrom": {"Hf27–O44": 3.14}}], "r²SCAN": [{"eV_higher": 0.1, "net_spin_moment_mu_B": 1, "new_bonds_angstrom": {"Hf13–H251": 2.32, "Hf29–H251": 2.06, "Al158–H251": 1.67}, "broken_bonds_angstrom": {"Hf27–O44": 3.14}}, {"eV_higher": 0.23, "net_spin_moment_mu_B": 1, "new_bonds_angstrom": {"Hf13–H251": 2.27, "Hf15–H251": 2.43, "Hf29–H251": 1.98}}]}, "charge −1": {"HSE06": [{"eV_higher": 0.2, "net_spin_moment_mu_B": 0, "new_bonds_angstrom": {"Hf13–H251": 2.0, "Hf29–H251": 1.92, "Al158–H251": 1.87}, "broken_bonds_angstrom": {"Hf2–O50": 3.09, "Hf17–O81": 3.04, "Hf27–O44": 3.16}}], "r²SCAN": [{"eV_higher": 0.13, "net_spin_moment_mu_B": 0, "new_bonds_angstrom": {"Hf13–H251": 2.01, "Hf29–H251": 1.91, "Al158–H251": 1.88}, "broken_bonds_angstrom": {"Hf2–O50": 3.11, "Hf17–O81": 3.0, "Hf27–O44": 3.13}}]}}, "charges_tried_and_not_held_with_the_passivant": {"r²SCAN": {"−2": "an electron lay in the stack's own empty states, wholly or in part", "−3": "an electron lay in the stack's own empty states, wholly or in part"}}, "run_times": ["r²SCAN relaxation in our DFT code, 45 runs (249 to 251 atoms): 68 to 3,336 s each on 16 vCPUs (AMD EPYC, AMD EPYC 9755, Intel Xeon, Intel Xeon 6975P-C).", "search of the defect's forms with the learned potential PET-MAD, 6 runs (249 to 251 atoms): 164 to 508 s each on 16 vCPUs (AMD EPYC, Intel Xeon).", "r²SCAN single point with a search for lower states in our DFT code, 7 runs (249 to 251 atoms): 232 to 643 s each on 16 vCPUs (AMD EPYC, Intel Xeon).", "r²SCAN rough single points on the proposed forms in our DFT code, 16 runs (249 to 251 atoms): 93 to 460 s each on 16 vCPUs (AMD EPYC, AMD EPYC 9755, Intel Xeon, Intel Xeon 6975P-C).", "relaxations with a learned potential, and not DFT, 23 runs (249 to 251 atoms): 7 to 18 s each on one shared H100.", "HSE06 relaxation in our DFT code, 8 runs (249 to 251 atoms): 473 to 1,062 s each on 16 vCPUs (AMD EPYC, AMD EPYC 9755, Intel Xeon).", "HSE06 single point with a search for lower states in our DFT code (250 atoms): 50 s on one H200.", "HSE06 relaxation in our DFT code, 5 runs (249 to 251 atoms): 556 to 2,955 s each on 32 vCPUs (AMD EPYC, AMD EPYC 9755, Intel Xeon).", "HSE06 single point with a search for lower states in our DFT code, 6 runs (249 to 251 atoms): 738 to 3,450 s each on 32 vCPUs (AMD EPYC, Intel Xeon).", "HISS single point with a search for lower states in our DFT code, 8 runs (249 to 250 atoms): 59 to 89 s each on one H100.", "HISS single point with a search for lower states in our DFT code (250 atoms): 88 s on one H200.", "TASK single point with a search for lower states in our DFT code, 8 runs (249 to 250 atoms): 15 to 30 s each on one H100.", "TASK single point with a search for lower states in our DFT code (250 atoms): 205 s on 16 vCPUs (AMD EPYC).", "r²SCAN relaxation in our DFT code, 40 runs (250 to 251 atoms): 13 to 56 s each on one H100.", "r²SCAN single point with a search for lower states in our DFT code, 6 runs (250 atoms): 15 to 26 s each on one H100.", "HSE06 relaxation in our DFT code, 9 runs (250 atoms): 20 to 40 s each on one H100.", "HSE06 single point with a search for lower states in our DFT code, 5 runs (250 atoms): 47 to 54 s each on one H100.", "r²SCAN displacements of hydrogen in our DFT code (250 atoms): 777 s on 16 vCPUs (Intel Xeon 6975P-C)."]}